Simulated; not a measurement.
{"formula": "Sc4IrZnGa2", "space_group": "R-3m", "property": "surface energy and work function", "of": {"face": "(1 0 -1 1)", "terminations": ["Sc, with Ga at 0.50 Å, Sc at 1.00 Å and Ir at 1.48 Å beneath it as cut", "Zn, with Sc at 0.51 Å beneath it as cut"]}, "method": {"name": "r²SCAN on a slab", "program": "dft", "known_error": "In our r²SCAN tests, work functions were 0.2 eV too low on average and up to 0.7 (37 faces of 16 crystals), and five elements' mean surface energies within 21% of measurement; compounds' are untested."}, "notes": ["The surface stress is rough: in our test on one face of a metal, it went from 0.8 to 1.9 N/m with the mesh and the thickness.", "The cut breaks 16.6 Sc–Ga (2.81 to 2.92 Å), 13.8 Sc–Sc (3.23 to 3.40 Å), 11.1 Sc–Zn (2.89 to 2.92 Å), 8.3 Zn–Ga (3.25 Å) and 5.5 Sc–Ir (2.84 Å) bonds per nm², for the two new faces together.", "The slab's two sides differ, so its energy and stress are their means, and any pair of numbers is in the order of the terminations.", "The slab is bare and stoichiometric. A learned potential (PET-OMat) chose its cut and starting positions, from which r²SCAN relaxed it, with its middle held. A reconstruction may have been missed, and no other thickness was tried.", "The values leave out spin–orbit coupling."], "values": {"mean_surface_energy_J_per_m2": 1.52, "work_function_eV": [3.34, 3.94], "mean_tensile_surface_stress_averaged_over_directions_N_per_m": 1.3, "outer_atoms_move_out_from_slab_middle_A": [{"Sc": -0.17}, {"Zn": -0.09}]}, "structure": {"cell": {"a": 4.676, "c": 22.815}, "sites": [["Sc", "6c", 0, 0, 0.1213], ["Sc", "6c", 0, 0, 0.3722], ["Ir", "3a", 0, 0, 0], ["Zn", "3b", 0, 0, 0.5], ["Ga", "6c", 0, 0, 0.2462]], "relaxed_in": "r²SCAN", "starting_structure": "a calculated one from the Alexandria database", "slab": {"atoms": 24, "thickness_A": 12.0, "surface_cell": {"a": 4.68, "b": 8.07, "gamma": 106.8}}}, "ground_state": {"method": "r²SCAN", "program": "dft", "energy_above_hull_meV_per_atom": 22, "magnetic_order": "none"}, "notes_on_the_results": {"notes": ["Another cut of this face gives 1.45 J/m²."]}, "run_times": {"this_property": ["The learned potential PET-OMat, first guess at the structure, which DFT may not use (8 atoms): 10 s on 4 vCPUs (AMD EPYC).", "The learned potential PET-OMat, screening and relaxations of candidate slabs, 3 runs (at most 112 atoms): from 28 s (1 face) to 4.5 min (15 faces) on 16 vCPUs (AMD EPYC), summing to 5.6 min.", "r²SCAN relaxation in a fixed cell, 5 runs (cell with vacuum): from 19 s (16 atoms, 64 k-points, 4 steps) to 95 s (32 atoms, 40 k-points, 8 steps) on 16 vCPUs, summing to 4.9 min.", "r²SCAN single point, 8 runs: from 26 s (16 atoms, 144 k-points, cell with vacuum) to 2.8 min (24 atoms, 84 k-points, cell with vacuum) on 16 vCPUs (Intel Xeon), summing to 13 min.", "r²SCAN single point, 2 runs (8 atoms): 88 s (1,296 k-points) and 92 s (1,372 k-points) on 4 vCPUs (Intel Xeon).", "Together these used 6.4 vCPU-hours.", "These runs were for 5 cuts of its faces together."]}}